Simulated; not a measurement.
{"formula": "V12CuGa3", "space_group": "Pmmm", "property": "magnetic ground state among collinear orders", "method": {"name": "r²SCAN", "program": "dft", "known_error": "On metals of V to Ni other than oxides and halides in our tests, it told rightly whether a magnet has a net moment or is an antiferromagnet in 82 of 96, made strong magnets' net moments 14% too large on average, and gave moments to 13 of 22 that have no magnetic order. Its competing phases and elements may have used any of our builds. Put on one zero, their energies agreed within 0.13 meV per atom in nine of ten, but about one magnetic run in fifty ended in another state."}, "notes": ["The moments are spins alone, and a site's is that within a sphere whose radius is about 0.4 of its atom's shortest bond.", "A label such as V1 counts that element's sites, in the structure's order.", "Plain r²SCAN's moments in the antiferromagnetic metals that we tested were about right where the measured ones are large, but 1 to 2 μB too high where those are about 2 μB or less. Plain r²SCAN also gives moments, small or large, to many metals that have no magnetic order."], "caution": "Some of these results are doubtful; see the notes after them.", "structure": {"cell": {"a": 4.772, "b": 4.777, "c": 9.574}, "sites": [["V", "2m", 0, 0.2537, 0], ["V", "2n", 0, 0.2486, 0.5], ["V", "2s", 0.5, 0, 0.1209], ["V", "2s", 0.5, 0, 0.3721], ["V", "4x", 0.2517, 0.5, 0.2472], ["Cu", "1f", 0.5, 0.5, 0], ["Ga", "1h", 0.5, 0.5, 0.5], ["Ga", "2q", 0, 0, 0.25]], "relaxed_in": "r²SCAN", "starting_structure": "a calculated one from the Alexandria database"}, "values": {"magnetic_order": "antiferromagnetic", "kind_of_order_is_decided_in_this_method": true, "net_moment_μB_per_formula_unit": 0.0, "site_moments_μB": {"V1": [1.03, -1.03], "V2": [1.05, -1.05], "V3": [1.01, -1.01], "V4": [1.04, -1.04], "V5": [0.98, -0.98, 0.86, -0.86]}, "list_of_orders": [{"order": "the ground state's order (spins opposed in all of the V3–V3 pairs at 2.30 Å, all of the V1–V1 pairs at 2.32 Å, all of the V5–V5 pairs at 2.35 Å and all of the V3–V4 pairs at 2.38 Å)", "energy_meV_per_magnetic_atom": -10.7}, {"order": "spins opposed in none of the V3–V3 pairs at 2.30 Å, all of the V1–V1 pairs at 2.32 Å and all of the V5–V5 pairs at 2.35 Å (0.4 to 1.0 μB on only 5/6 of the V)", "energy_meV_per_magnetic_atom": -7.3}, {"order": "spins opposed in all of the V3–V3 pairs at 2.30 Å, all of the V1–V1 pairs at 2.32 Å, none of the V5–V5 pairs at 2.35 Å and half of the V3–V4 pairs at 2.38 Å (0.5 to 1.0 μB on V)", "energy_meV_per_magnetic_atom": -7.1}, {"order": "parallel spins (0.3 to 0.6 μB on V)", "energy_meV_per_magnetic_atom": 0}]}, "ground_state": {"method": "r²SCAN", "program": "dft", "energy_above_hull_meV_per_atom": 36}, "notes_on_the_results": {"notes": ["By their coarse meshes of k-points, the list's energies can be several meV off.", "Spins are opposed in all of the V3–V3 pairs at 2.32 Å and in all of the V1–V1 pairs at 2.35 Å.", "This is the lowest state found from 58 collinear starts. The list's distances and energies, per V, are from rougher runs with fewer k-points, on the structure relaxed from parallel spins. With the two compared states relaxed and with the full k-points, this state lies 18.1 meV per V below parallel spins. The list leaves out further states, from −5.8 up.", "In its magnetic order, a distortion shifts atoms by up to 0.07 Å, which is averaged out in the structure that is given."]}}